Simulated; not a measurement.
{"material": "amorphous Si₂₁Te₇₉", "nominal_atomic_percent": {"Si": 21.0, "Te": 79.0}, "how_its_cells_were_made": "A learned potential (a NEP) cooled 6 melts of about 100 atoms (starting temperature 1200 K) at 0.7 K/ps, under 0.3 GPa, and another, PET-MAD, annealed them. VASP, in r²SCAN+rVV10 without spin, then relaxed each glass's atoms and volume at 0 K. The melts were cooled under a load, which was chosen to bring six trial glasses near their measured densities. So fast a quench leaves more disorder than a real glass has, and the composition may really crystallise or unmix.", "cell": "Number 3 of 6. One cell's values scatter about the glass's.", "atoms_in_the_cell": {"Si": 21, "Te": 79}, "structure": {"method": "A learned potential's quench, last relaxed in r²SCAN+rVV10 by our DFT code.", "cubic_cell_side_angstrom": 15.316, "positions_angstrom": {"Si": [[12.62, 12.93, 8.8], [11.33, 3.07, 12.82], [15.17, 11.62, 0.77], [14.83, 6.24, 11.35], [10.57, 2.78, 1.23], [8.91, 8.04, 5.39], [8.71, 3.41, 10.19], [14.18, 6.65, 7.79], [2.91, 6.21, 13.19], [7.09, 6.64, 8.48], [12.22, 8.26, 5.31], [14.61, 13.58, 9.88], [8.3, 15.14, 4.58], [5.28, 11.55, 8.05], [11.89, 5.96, 4.97], [11.66, 14.18, 5.93], [2.83, 12.49, 10.59], [7.73, 12.52, 14.21], [5.73, 2.98, 7.93], [5.26, 9.9, 9.73], [11.53, 12.12, 14.52]], "Te": [[8.29, 3.02, 2.24], [6.2, 12.73, 2.88], [5.03, 5.2, 8.93], [3.39, 8.61, 8.6], [10.55, 8.91, 7.09], [0.33, 11.24, 3.27], [11.35, 13.36, 12.15], [2.07, 1.09, 10.4], [10.83, 14.65, 8.24], [14.7, 9.53, 14.74], [6.75, 3.27, 5.59], [7.15, 1.54, 9.44], [10.93, 2.19, 10.49], [13.81, 2.98, 13.26], [7.34, 14.55, 12.75], [1.52, 7.71, 11.71], [1.25, 5.92, 4.14], [5.68, 11.87, 0.22], [5.16, 6.69, 12.24], [11.78, 9.34, 3.07], [9.45, 5.75, 4.49], [7.93, 13.06, 10.5], [4.53, 2.58, 12.25], [7.2, 0.3, 2.3], [3.12, 9.45, 2.58], [14.55, 8.58, 6.16], [0.96, 3.17, 4.08], [2.45, 9.6, 15.12], [13.16, 4.83, 3.11], [3.54, 1.87, 7.3], [12.04, 1.01, 2.25], [7.42, 8.55, 10.14], [4.54, 1.34, 4.71], [8.44, 10.76, 12.53], [5.16, 1.57, 14.79], [10.25, 1.41, 14.41], [3.11, 12.28, 3.44], [7.95, 4.27, 12.44], [11.43, 5.16, 0.98], [7.29, 5.32, 0.51], [10.41, 5.42, 12.92], [8.99, 9.6, 3.38], [13.24, 7.63, 9.96], [1.6, 3.24, 1.39], [13.2, 13.19, 0.76], [0.3, 15.27, 3.07], [11.85, 9.69, 14.14], [5.5, 6.09, 3.2], [5.88, 8.78, 2.58], [2.82, 6.8, 0.3], [8.69, 8.62, 14.53], [13.35, 12.35, 6.43], [2.2, 3.77, 13.05], [6.6, 7.97, 6.35], [2.19, 14.65, 4.99], [3.61, 10.4, 6.44], [4.75, 3.91, 0.92], [0.71, 11.45, 9.72], [12.42, 1.15, 5.06], [9.33, 1.89, 5.69], [14.22, 14.03, 12.36], [7.58, 11.93, 7.07], [9.21, 5.24, 8.49], [2.09, 14.33, 12.28], [6.01, 7.76, 14.73], [9.95, 13.23, 4.38], [12.76, 4.72, 6.97], [11.78, 11.17, 10.45], [9.55, 12.8, 0.6], [14.1, 5.69, 13.71], [2.07, 0.5, 0.99], [1.92, 12.62, 15.1], [15.09, 4.07, 10.08], [1.08, 5.52, 8.13], [6.32, 14.22, 5.94], [3.69, 6.25, 5.33], [4.21, 13.72, 8.86], [0.06, 0.26, 8.59], [4.32, 10.87, 11.89]]}}, "density": {"method": "The volume that VASP's r²SCAN+rVV10 gave after the learned potential's quench.", "known_error": "It was about 4% under the measured density in 32 chalcogenide glasses and films.", "g_per_cm3": 4.93}, "thermal_conductivity": {"method": "Calculated by the harmonic theory of Allen and Feldman, in r²SCAN+rVV10 without spin, by our plane-wave PAW DFT code. That relaxed the cell's atoms again at its volume, to 0.003 eV/Å, and found its force constants by perturbation theory, at 300 eV and Γ. They were interpolated to 4×4×4 wavevectors. The long-ranged forces of the Born charges are left out in this cell, and the levels there are smeared by 0.05 eV. A mode's diffusivity sums its couplings to the others by the heat flux, and we gave that sum's delta function a Gaussian's standard deviation of 0.3 meV, which is four spacings of the lower half of the modes. The modes have Bose–Einstein statistics, and the structure is frozen at every temperature. Anharmonicity, the long free paths of sound waves, any electrons' heat and a film's interfaces are left out.", "known_error": "It usually reads low, and it failed its check on changes. For about 35 chalcogenide glasses and films at room temperature, it gave a median of about 0.75 of the measured value, and 0.6 to 1.15 for eight in ten. Most bulk selenides read about 0.7, as did Ge₂Sb₂Te₅, the best-measured film, while one laboratory's films and two Te-rich glasses mostly read high. It followed the changes among bulk Ge–Ga–Se glasses, but among like tellurides it did worse than assuming none. Other temperatures are unchecked, and many such glasses soften or crystallise below 600 K.", "cautions": ["Some of these results are doubtful; see the notes after them."], "at_300_k_w_per_m_k": 0.122, "along_x_y_and_z_at_300_k_w_per_m_k": [0.129, 0.119, 0.118], "by_temperature_w_per_m_k": {"100 K": 0.114, "150 K": 0.118, "200 K": 0.12, "250 K": 0.121, "300 K": 0.122, "400 K": 0.123, "500 K": 0.123, "600 K": 0.123}, "notes_on_the_results": {"cautions": ["In this cell, some interpolated modes away from Γ are imaginary, and are left out.", "Its response to a field was very uneven, or off by over 10% by the program's estimate, so it was run again without the field."]}}, "run_times": ["r²SCAN+rVV10 relaxation, perturbation theory with a field and Allen–Feldman sums in our DFT code (100 atoms): 3,024 s on 16 vCPUs (AMD EPYC).", "r²SCAN+rVV10 relaxation, perturbation theory and Allen–Feldman sums in our DFT code (100 atoms): 2,576 s on 16 vCPUs (AMD EPYC)."]}